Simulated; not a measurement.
{"material": "amorphous Zr₂Al₂O₇", "defect": "Mn in place of Zr", "method": "These results are calculated by density functional theory, in the hybrid HSE06 unless a key names another functional. The film is modelled by 6 periodic cells, with no surface, which were chosen from 8 for a low energy and a wide gap. First the learned potential PET-MAD-S 1.6 quenched them from the melt at about 60 K/ps, with springs to keep hot anions from pairing. r²SCAN then aged each by keeping whichever of over 100 local disturbances lowered it, and r²SCAN+rVV10 relaxed it to zero stress. Plain r²SCAN then relaxed its atoms once more. Each site is a random Zr atom of a cell. The film only relaxes about the defect, and isn't melted or annealed with it, so an impurity that was there during growth may be bonded otherwise. Our plane-wave PAW DFT code relaxed each charge at fixed volume and spin, first in r²SCAN (500 eV) from distorted starts and from the neighbouring charges' structures, and then in HSE06 (450 eV) from the best of those, and at some sites also from the bond that two holes make in the cell with nothing added, at Γ. Spin–orbit coupling and zero-point motion are left out. Charged cells have Kumagai and Oba's correction, and vertical levels that of Gake et al., both in our own code, with the film's dielectric constants from perturbation theory in r²SCAN, at Γ in one to three of its cells. A carrier that is trapped away from the defect gets a point charge of its own, even in a neutral cell. Where such a neutral has one pair and no spin, the defect's point charge is shifted by the dipole of the ions' moves. With a distant carrier the correction is rough, and can be off by more than the error stated below.", "known_error": "In our tests, mostly on vacancies, H and main-group guests in oxides and nitrides, a site's thermodynamic level in HSE06 moved by 0.05 eV in VASP at the same structures (root mean square), by 0.2 in a cell four times as large, and by 0.2 with 60% more starts, which moved a mean of six sites by 0.1. Most hardly moved, and a few by 1 eV or more. Those starts moved HSE06's vertical levels by 0.4 eV, and formation energies in both HSE06 and r²SCAN by 0.2, apart from two sites in Si₃N₄. Where we compared them, HSE06's gaps of such cells lay from about 1.5 eV under measured ones (SiO₂ and AlN) to about 1 over (Nb₂O₅), so whether a level near an edge is in a real film's gap isn't settled.", "check_against_measurements": "In HSE06, eleven vertical levels in amorphous oxides were 0.9 eV from measured absorption, photoemission and detrapping energies (root mean square), which misses our bar of 0.6, though an absorption also has the attraction that these leave out. The error in a change was 1.2 eV, against 2.1 for predicting none. HSE06's thermodynamic levels in two silicate glasses failed against redox potentials in melts: under 80% of pairs were in order, and changes were worse than predicting none. A melt compensates each charge and these cells don't, and the errors follow the defect's charge, by about 1 eV for each unit.", "definitions": "A level is the Fermi level at which two relaxed charges are equal in energy, whatever barrier lies between them. A vertical level keeps the atoms of its first charge, and has no attraction between electron and hole. Each method's edges are its own highest filled and lowest empty levels of the same cell with nothing added. They can be tail states, and they and the film's own traps can lie on the miscoordinated atoms that a fast quench leaves. U is the level at which a charge gains an electron less that at which it loses one. It is given only at sites where every carrier is on or beside the defect, and the spin on the Mn changes in both steps with no bond between anions made or broken, so its mean needn't be the difference of the mean levels. A carrier counts as spread if under about half of it lies in a sphere of 15 atoms' volume. So small a cell can't hold a shallow, hydrogen-like state. A state with no unpaired electron is spin-restricted. Each method has its own state of each charge, which is the lowest that it found before any correction, except that one with a spread carrier has to be 0.7 eV lower to count, and one with a carrier trapped elsewhere 0.5 eV. Charges that weren't tried can be lower, as the film itself can trap further carriers. A bond is any contact within 0.45 Å of the covalent radii's sum that no third atom bridges at over 80°. But two cations, or two anions, that have two N or O neighbours in common count as bonded only if they share a filled orbital near the gap. Formation energies have the Fermi level at the method's own valence edge, and exchange atoms with δ-Mn and ω-Zr. They leave out what the glass itself gained, where undoing the defect shows a gain. If the Mn held all the change, its formal valence would be the charge plus 4. An atom's spin or share is that in its Voronoi cell. Where a state lists contacts between the film's cations, two that have an N or O neighbour in common appear only if they share a filled orbital near the gap. A real bond can be missing from that list.", "charges_tried": ["+1", "0", "−1", "−2"], "site": "4 of 6", "place_angstrom": [2.76, 5.99, 5.14], "bonds_of_the_Zr_that_was_there_in_r2scan": "O at 1.94, O at 2.06, O at 2.12, O at 2.17, O at 2.18, O at 2.19, O at 2.82 Å", "the_host_cells_atoms_by_number_of_bonds_in_r2scan": {"Al": {"4": 10, "5": 8, "6": 2}, "O": {"2": 2, "3": 54, "4": 13, "5": 1}, "Zr": {"5": 1, "6": 8, "7": 10, "8": 1}}, "structure_before_relaxing_made_from_the_r2scan_host": {"lattice_angstrom": [[10.825, 0.363, -0.146], [0.36, 10.8, 0.11], [-0.147, 0.114, 10.931]], "positions_angstrom": {"Al1": [8.62, 1.6, 8.9], "Al2": [7.58, 10.21, 0.3], "Al3": [9.9, 3.07, 6.56], "Al4": [7.28, 7.01, 9.49], "Al5": [2.55, 7.29, 1.94], "Al6": [4.23, 2.61, 1.33], "Al7": [7.4, 5.77, 1.21], "Al8": [0.47, 0.32, 7.69], "Al9": [0.63, 0.97, 4.49], "Al10": [3.41, 1.1, 4.15], "Al11": [5.43, 6.5, 3.53], "Al12": [4.3, 4.5, 7.26], "Al13": [2.96, 9.18, 3.81], "Al14": [6.0, 3.12, 3.83], "Al15": [-0.04, 1.85, 0.77], "Al16": [7.26, 8.46, 2.86], "Al17": [5.66, 9.37, 5.38], "Al18": [8.4, 4.58, 8.65], "Al19": [2.14, 2.72, 6.81], "Al20": [8.94, 8.15, 7.1], "O21": [10.21, 2.54, 4.97], "O22": [6.53, 9.32, 1.5], "O23": [3.67, 8.76, 9.24], "O24": [0.43, 10.71, 1.55], "O25": [4.21, 10.71, 0.08], "O26": [4.81, 0.51, 8.17], "O27": [4.79, 2.16, 4.75], "O28": [2.15, 1.82, 5.27], "O29": [8.53, 4.0, 7.0], "O30": [3.69, 6.69, 3.3], "O31": [4.61, 6.11, 6.29], "O32": [0.76, 6.1, 5.64], "O33": [2.18, 10.78, 3.63], "O34": [6.29, 4.76, 0.22], "O35": [-0.23, 4.74, 3.29], "O36": [3.4, 4.2, 1.33], "O37": [8.05, 9.9, 3.7], "O38": [4.32, 10.17, 4.61], "O39": [8.63, 4.89, 4.64], "O40": [10.26, 11.22, 3.91], "O41": [4.17, 5.38, 8.77], "O42": [3.5, 7.03, 0.4], "O43": [6.34, 9.62, 10.0], "O44": [1.32, 6.0, 1.52], "O45": [7.97, 8.26, 8.53], "O46": [9.11, 2.29, 1.45], "O47": [7.23, 1.41, 7.67], "O48": [8.36, 7.0, 5.92], "O49": [5.66, 8.69, 7.03], "O50": [9.15, 9.68, 1.04], "O51": [2.59, 8.17, 5.22], "O52": [3.8, 2.76, 7.63], "O53": [1.46, 5.86, 9.66], "O54": [1.82, 1.6, 0.18], "O55": [6.36, 6.85, 2.08], "O56": [3.65, 8.99, 2.11], "O57": [10.57, 7.65, 7.48], "O58": [10.7, 8.15, 10.39], "O59": [1.82, 1.35, 8.07], "O60": [0.53, 3.49, 7.22], "O61": [8.59, 10.71, 9.57], "O62": [8.31, 6.47, 10.85], "O63": [1.35, 8.34, 2.83], "O64": [5.57, 7.18, 9.95], "O65": [4.28, 2.88, 10.47], "O66": [8.04, 4.44, 2.07], "O67": [5.87, 3.84, 6.74], "O68": [10.41, 8.63, 4.76], "O69": [6.79, 1.08, 0.3], "O70": [8.05, 3.19, 9.64], "O71": [8.78, 9.86, 6.69], "O72": [3.44, 1.49, 2.39], "O73": [2.33, 7.25, 7.62], "O74": [7.53, 2.31, 4.31], "O75": [1.0, 10.54, 6.13], "O76": [5.95, 4.93, 4.22], "O77": [0.12, 3.72, 0.63], "O78": [2.59, 4.58, 6.71], "O79": [10.08, 1.5, 10.01], "O80": [9.78, 1.59, 7.48], "O81": [2.48, 4.45, 4.0], "O82": [8.9, 7.62, 2.83], "O83": [6.11, 8.03, 4.27], "O84": [0.55, 2.24, 2.78], "O85": [1.88, 9.37, 0.04], "O86": [9.94, 5.39, 8.88], "O87": [7.17, 5.76, 8.25], "O88": [0.75, 9.53, 8.53], "O89": [5.77, 2.88, 2.13], "O90": [6.55, 10.82, 5.9], "Zr91": [4.49, 7.41, 8.03], "Zr92": [0.79, 5.48, 7.75], "Zr93": [1.76, 7.99, 9.61], "Zr94": [8.18, 0.37, 4.97], "Zr95": [7.35, 2.85, 0.66], "Zr96": [2.52, 10.81, 1.46], "Zr97": [4.41, 5.19, -0.19], "Zr98": [9.41, 3.4, 3.21], "Zr99": [10.46, 10.26, 10.58], "Zr100": [5.48, 1.82, 6.74], "Zr101": [9.79, 6.57, 4.32], "Zr102": [1.53, 4.06, 2.33], "Zr103": [7.21, 5.27, 6.0], "Zr104": [10.26, 9.55, 2.82], "Zr105": [10.56, 6.12, 10.76], "Zr106": [4.77, 8.91, 11.19], "Zr107": [3.39, 1.39, 9.45], "Zr108": [0.95, 8.51, 6.37], "Zr109": [7.04, 10.16, 8.16], "Mn110": [2.76, 5.99, 5.14]}}, "gap_in_hse06_ev": 5.17, "gap_in_r2scan_ev": 4.0, "levels": [{"charges": "+1/0", "above_valence_edge_in_hse06_ev": 1.53, "below_conduction_edge_in_hse06_ev": 3.64, "above_valence_edge_in_r2scan_ev": 0.45}, {"charges": "0/−1", "above_valence_edge_in_hse06_ev": 1.13, "below_conduction_edge_in_hse06_ev": 4.04, "above_valence_edge_in_r2scan_ev": 1.06}, {"charges": "−1/−2", "above_valence_edge_in_hse06_ev": 3.02, "below_conduction_edge_in_hse06_ev": 2.15, "above_valence_edge_in_r2scan_ev": 2.58}, {"charges": "+1/−1", "above_valence_edge_in_hse06_ev": 1.33, "below_conduction_edge_in_hse06_ev": 3.84, "above_valence_edge_in_r2scan_ev": 0.76}], "vertical_levels": [{"from_charge": "+1", "to_charge": "0", "above_valence_edge_in_hse06_ev": 4.42, "below_conduction_edge_in_hse06_ev": 0.75}, {"from_charge": "0", "to_charge": "−1", "above_valence_edge_in_hse06_ev": 3.13, "below_conduction_edge_in_hse06_ev": 2.04}, {"from_charge": "−1", "to_charge": "0", "above_valence_edge_in_hse06_ev": -0.07, "below_conduction_edge_in_hse06_ev": 5.24, "notes_on_hse06": ["Here it lies within the valence band."]}, {"from_charge": "−1", "to_charge": "−2", "above_valence_edge_in_hse06_ev": 4.66, "below_conduction_edge_in_hse06_ev": 0.51}, {"from_charge": "−2", "to_charge": "−1", "above_valence_edge_in_hse06_ev": 1.45, "below_conduction_edge_in_hse06_ev": 3.72}], "u_by_charge_in_hse06_ev": {"−1": 1.88}, "states_in_hse06": [{"charge": "+1", "unpaired_electrons": 4, "carriers": "on or beside the defect", "lowest_of_the_charges_tried_at_fermi_levels": "below 1.33 eV", "formation_energy_in_r2scan_ev": 5.27, "correction_included_in_hse06_ev": -0.04, "bonds_of_the_added_Mn": "O at 1.88, O at 1.90, O at 1.92, O at 1.98, O at 2.10 Å", "new_bonds_between_anions": ["O44–O63 at 1.48 Å"], "atoms_with_most_spin": [{"atom": "Mn110", "spin": 3.74}], "other_minima": [{"uncorrected_energy_over_this_in_hse06_ev": 0.62, "unpaired_electrons": 4, "carriers": "some trapped elsewhere in the film"}, {"uncorrected_energy_over_this_in_hse06_ev": 0.82, "unpaired_electrons": 2}, {"uncorrected_energy_over_this_in_hse06_ev": 1.01, "unpaired_electrons": 2}], "unpaired_electrons_tried_in_either_method": [0, 2, 4], "starts": {"HSE06": 4, "r²SCAN": 19}, "largest_force_ev_per_angstrom": 0.017, "relaxed_positions_of_atoms_that_moved_over_0.15_angstrom": {"Al1": [8.76, 1.61, 8.8], "Al2": [7.38, 10.28, 0.32], "Al3": [10.17, 3.14, 6.6], "Al5": [2.86, 7.09, 2.0], "Al8": [0.71, 0.3, 7.75], "Al11": [5.48, 6.42, 3.66], "Al12": [4.48, 4.62, 7.16], "Al13": [3.13, 9.24, 3.94], "Al15": [-0.24, 2.06, 0.61], "Al18": [8.6, 4.53, 8.65], "Al19": [2.38, 3.35, 5.91], "O21": [10.03, 2.34, 5.1], "O22": [6.37, 9.32, 1.51], "O24": [0.33, 10.17, 1.75], "O25": [4.1, 10.69, 0.23], "O26": [5.12, 0.74, 8.1], "O29": [8.77, 4.04, 7.0], "O30": [3.76, 6.35, 3.35], "O31": [5.29, 6.18, 6.55], "O33": [2.1, 10.62, 3.63], "O36": [3.27, 4.12, 1.36], "O42": [3.73, 6.9, 0.48], "O43": [6.23, 9.73, 9.94], "O47": [7.57, 1.39, 7.32], "O49": [5.63, 8.85, 7.08], "O50": [8.9, 9.66, 0.97], "O51": [2.54, 8.01, 5.0], "O52": [3.79, 2.9, 7.05], "O53": [1.52, 6.01, 9.66], "O54": [1.5, 1.78, 0.77], "O56": [3.38, 8.8, 2.23], "O59": [2.09, 0.99, 8.5], "O60": [0.86, 3.62, 6.89], "O63": [1.09, 7.01, 2.66], "O64": [5.64, 7.23, 9.82], "O67": [6.1, 3.82, 6.93], "O68": [10.55, 8.58, 4.55], "O69": [6.63, 1.15, 0.28], "O73": [2.39, 7.44, 7.59], "O77": [0.04, 3.85, 0.71], "O78": [2.86, 5.08, 6.5], "O80": [10.16, 1.76, 7.67], "O81": [2.28, 4.24, 4.22], "O84": [0.41, 2.19, 3.09], "O85": [1.8, 9.5, -0.04], "O86": [10.18, 5.27, 8.87], "O87": [7.44, 5.75, 8.29], "Zr92": [1.08, 5.55, 7.65], "Zr93": [1.71, 8.15, 9.52], "Zr94": [8.25, 0.54, 5.14], "Zr96": [2.34, 10.77, 1.5], "Zr97": [4.38, 5.04, -0.24], "Zr99": [10.31, 10.19, 10.65], "Zr100": [5.59, 1.95, 6.57], "Zr102": [1.45, 3.75, 2.37], "Zr103": [7.31, 5.3, 6.11], "Zr104": [9.84, 9.57, 2.87], "Zr107": [3.71, 1.18, 9.43], "Zr109": [7.16, 10.2, 8.07], "Mn110": [2.42, 6.05, 4.69]}}, {"charge": "0", "unpaired_electrons": 3, "carriers": "on or beside the defect", "formation_energy_in_r2scan_ev": 5.72, "bonds_of_the_added_Mn": "O at 1.69, O at 1.79, O at 1.86, O at 1.95, O at 2.08 Å", "atoms_with_most_spin": [{"atom": "Mn110", "spin": 2.85}], "other_minima": [{"uncorrected_energy_over_this_in_hse06_ev": 0.14, "unpaired_electrons": 3}, {"uncorrected_energy_over_this_in_hse06_ev": 2.62, "unpaired_electrons": 3, "carriers": "some trapped elsewhere in the film"}], "unpaired_electrons_tried_in_either_method": [1, 3], "starts": {"HSE06": 3, "r²SCAN": 15}, "largest_force_ev_per_angstrom": 0.047, "relaxed_positions_of_atoms_that_moved_over_0.15_angstrom": {"Al10": [3.5, 1.34, 4.17], "Al11": [5.28, 6.47, 3.73], "Al12": [4.24, 4.69, 7.24], "Al13": [3.32, 9.34, 4.0], "Al16": [7.1, 8.38, 2.93], "Al17": [6.01, 9.68, 5.15], "Al20": [8.78, 8.17, 6.99], "O23": [3.81, 8.59, 9.09], "O27": [4.8, 2.38, 4.85], "O30": [3.49, 6.56, 3.47], "O31": [4.43, 6.16, 6.02], "O32": [1.03, 6.23, 5.35], "O37": [7.55, 9.9, 4.03], "O38": [4.57, 10.49, 4.49], "O39": [8.86, 4.88, 4.78], "O40": [10.14, 11.15, 3.85], "O41": [4.21, 5.73, 8.65], "O47": [7.15, 1.51, 7.91], "O48": [8.15, 7.08, 5.76], "O49": [5.71, 8.93, 6.81], "O51": [2.92, 8.54, 5.56], "O52": [3.7, 2.93, 7.69], "O55": [6.31, 6.74, 2.27], "O56": [3.59, 8.91, 2.24], "O57": [10.4, 7.5, 7.14], "O63": [1.12, 8.16, 2.69], "O64": [5.77, 7.11, 10.45], "O67": [5.83, 4.0, 6.86], "O72": [3.34, 1.67, 2.42], "O73": [2.07, 7.31, 7.61], "O76": [6.06, 4.95, 4.32], "O78": [2.55, 4.68, 6.57], "O81": [2.41, 4.3, 4.03], "O82": [8.82, 7.72, 2.91], "O83": [5.81, 8.1, 4.23], "O90": [6.6, 11.14, 6.04], "Zr91": [4.11, 7.81, 7.24], "Zr93": [1.91, 7.95, 9.65], "Zr97": [4.48, 5.35, -0.31], "Zr100": [5.46, 2.0, 6.9], "Mn110": [2.69, 5.65, 5.0]}}, {"charge": "−1", "unpaired_electrons": 4, "carriers": "on or beside the defect", "lowest_of_the_charges_tried_at_fermi_levels": "above 1.33 eV and below 3.02 eV", "formation_energy_in_r2scan_ev": 6.78, "correction_included_in_hse06_ev": 0.17, "bonds_of_the_added_Mn": "O at 1.88, O at 1.92, O at 1.93, O at 1.96, O at 2.09 Å", "atoms_with_most_spin": [{"atom": "Mn110", "spin": 3.75}], "unpaired_electrons_tried_in_either_method": [0, 2, 4], "starts": {"HSE06": 1, "r²SCAN": 20}, "largest_force_ev_per_angstrom": 0.022, "relaxed_positions_of_atoms_that_moved_over_0.15_angstrom": {"Al3": [10.14, 3.13, 6.57], "Al12": [4.45, 4.61, 7.19], "Al18": [8.61, 4.55, 8.65], "Al19": [2.35, 3.36, 5.92], "O26": [4.95, 0.67, 8.13], "O28": [2.16, 1.79, 5.09], "O29": [8.75, 4.06, 6.99], "O30": [3.64, 6.52, 3.3], "O31": [5.26, 6.17, 6.56], "O47": [7.38, 1.39, 7.52], "O49": [5.61, 8.82, 7.09], "O51": [2.6, 8.02, 5.15], "O52": [3.74, 2.89, 7.13], "O54": [1.73, 1.71, 0.49], "O59": [1.95, 1.07, 8.43], "O60": [0.83, 3.61, 6.92], "O67": [6.04, 3.79, 6.87], "O72": [3.53, 1.36, 2.37], "O73": [2.38, 7.39, 7.67], "O78": [2.83, 5.07, 6.54], "O80": [10.01, 1.71, 7.59], "O81": [2.3, 4.3, 4.25], "O86": [10.19, 5.27, 8.89], "O87": [7.4, 5.73, 8.3], "Zr92": [1.02, 5.54, 7.69], "Zr107": [3.54, 1.32, 9.4], "Mn110": [2.46, 6.1, 4.76]}}, {"charge": "−2", "unpaired_electrons": 5, "carriers": "on or beside the defect", "lowest_of_the_charges_tried_at_fermi_levels": "above 3.02 eV", "formation_energy_in_r2scan_ev": 9.36, "correction_included_in_hse06_ev": 0.56, "bonds_of_the_added_Mn": "O at 2.06, O at 2.06, O at 2.10, O at 2.10, O at 2.16 Å", "atoms_with_most_spin": [{"atom": "Mn110", "spin": 4.6}], "other_minima": [{"uncorrected_energy_over_this_in_hse06_ev": 0.21, "unpaired_electrons": 5}], "unpaired_electrons_tried_in_either_method": [1, 3, 5], "starts": {"HSE06": 2, "r²SCAN": 16}, "largest_force_ev_per_angstrom": 0.011, "relaxed_positions_of_atoms_that_moved_over_0.15_angstrom": {"Al3": [10.08, 3.11, 6.58], "Al15": [-0.11, 1.86, 0.91], "Al18": [8.58, 4.55, 8.67], "Al19": [2.32, 3.29, 5.94], "O21": [10.11, 2.44, 5.01], "O26": [4.92, 0.63, 8.1], "O28": [2.14, 1.69, 5.19], "O29": [8.71, 4.05, 7.0], "O31": [5.2, 6.15, 6.55], "O47": [7.34, 1.39, 7.57], "O52": [3.74, 2.83, 7.22], "O54": [1.7, 1.74, 0.52], "O59": [1.89, 1.08, 8.44], "O60": [0.78, 3.56, 6.93], "O67": [6.01, 3.79, 6.85], "O77": [0.02, 3.75, 0.79], "O78": [2.79, 4.97, 6.6], "O79": [10.01, 1.51, 10.16], "O80": [9.96, 1.71, 7.62], "O81": [2.31, 4.07, 4.24], "O84": [0.44, 2.22, 2.89], "O86": [10.16, 5.26, 8.9], "O87": [7.36, 5.73, 8.31], "Zr92": [0.97, 5.52, 7.68], "Zr107": [3.53, 1.37, 9.33], "Mn110": [2.57, 6.06, 4.87]}}]}